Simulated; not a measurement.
{"formula": "RbNpO4", "space_group": "P2_1/c", "property": "Mössbauer parameters", "of": {"nucleus": "237Np"}, "method": {"name": "r²SCAN", "program": "dft", "known_error": "In our tests its isomer shifts missed 6 measured ones by 6 mm/s on average, of a range of 92."}, "notes": ["The parameters are for atoms at rest. They are calculated with harder PAW data than usual. Velocities are for the γ ray of 59.54 keV. The coupling is eQVzz, for the ground level's tabulated quadrupole moment Q of +3886 mb (Stone, IAEA, INDC(NDS)-0833, 2021).", "The isomer shift is against NpAl₂, from the density at the nucleus by a straight line that is fitted to the measured shifts of 6 sites. So few sites, of which only one is in a metal, make the known error itself unsure. The one of Np(VI) was missed by 16 mm/s when it was left out of the fit. We haven't compared this nucleus's calculated couplings with measured ones.", "Spin–orbit coupling is left out, which can move the gradients at and beside Np. In our tests it moved some heavy elements' by next to nothing, and Bi's in Bi₂Se₃ by over half.", "The remaining notes are on the crystal's structure and ground state.", "Where empty 5f levels set the gap, that in r²SCAN can be far narrower than a hybrid functional's, and we haven't tested it against measurement.", "With spin–orbit coupling a gap in r²SCAN is usually too narrow, so it needn't be nearer the real one than the gap without."], "structure": {"cell": {"a": 6.273, "b": 5.939, "c": 5.615, "beta": 91.84}, "sites": [["Rb", "2a", 0, 0, 0], ["Np", "2d", 0.5, 0, 0.5], ["O", "4e", 0.2228, 0.0892, 0.5247], ["O", "4e", 0.4172, 0.6796, 0.7207]], "relaxed_in": "r²SCAN", "starting_structure": "a calculated one from the Alexandria database"}, "values": {"sites": {"Np": {"isomer_shift_mm_per_s": -76, "quadrupole_coupling_mm_per_s": 160.75, "Vzz_1e21_V_per_m2": 82.2, "asymmetry": 0.49, "Vzz_axis": "towards a neighbouring O"}}}, "ground_state": {"method": "r²SCAN", "program": "dft", "energy_above_hull_meV_per_atom": 26, "magnetic_order": "none"}, "notes_on_the_results": {"notes": ["The remaining notes are on the crystal's structure and ground state.", "Another structure of this formula, one built by analogy with a form of BaNpO₄, in space group P2_1/c too but with its atoms arranged differently, lies 16 meV per atom below the crystal."]}, "run_times": {"this_property": ["r²SCAN single point with electric field gradients (12 atoms, 200 k-points, 800 eV cutoff): 60 s on 4 vCPUs (AMD EPYC)."]}}